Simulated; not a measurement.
{"material": "amorphous SiO₂/largely crystalline HfO₂ with an oxide layer of 75% Ag and 25% Be", "family": "dipole layers between amorphous silica and largely crystalline hafnia", "design": {"dopant": "Be", "codopant": "Ag", "share": 75}, "added_cations_1e14_per_cm2": {"Ag": 5.44, "Be": 1.81}, "method": "Learned potentials made this structure. NEP89 quenched the two films, and PET-MAD relaxed them, and then, with every mass set to 25 u, melted the middle of the stack at 5000 K, held it at 3200 K for 4.5 ps, cooled it to 1400 K in 9 ps and then to 100 K, and relaxed it. r²SCAN at 500 eV (PAW, Γ point, dipole correction) then relaxed it for up to 12 steps, towards 0.12 eV/Å. Atoms tagged 0 stayed where the potentials put them, and those tagged 2 moved as one body. The undoped stacks' and crystalline oxides' values were calculated beforehand in the DFT code, with the same PAW files. A threshold shift is the vacuum step of a blank, which is the same stack with a layer of HfO₂, less this stack's.", "check_against_measurements": "This method missed its check: for six elements, differences between mean shifts were 0.32 V off, where 0.25 was allowed and predicting no change gives 0.44. That supports a large change's direction, and not its size. The other quantities are unchecked. No measured shift was compared for Ag. No measured shift was compared for Be.", "limits": "There is no silicon channel, gate metal or fixed charge, and the layer was put at the interface by hand. The potentials have no explicit long-range electrostatics. PET-MAD's energies favour large dipoles more than r²SCAN's do, so it probably exaggerates differences between layers. The slab's free faces can set its gap. The melt's height is fixed by an assumed volume for each oxide, which the added thickness mostly repeats.", "note": "This is one small glass. Its step scatters from glass to glass by 0.6 to 1.2 V, depending on the layer, so only the mean of many is a prediction. A state's shares are as the DFT code divides it among the atoms, and another division would give other shares.", "zero_of_the_shifts": "The blank only adds HfO₂ to HfO₂, which should shift nothing, yet its vacuum step lies 0.26 ± 0.05 V from that of the stack with no layer, for an unknown cause. So the zero of these shifts is unsure by about that much, and those from the blank were mostly more negative than the measured ones.", "threshold_shift_of_all_cells_V": {"mean": -0.872, "standard_error": 0.078, "cells": 122, "mean_from_the_stack_with_no_layer": -0.612}, "r2SCAN": {"vacuum_step_hafnia_less_silica_eV": -0.777, "slab_gap_eV": 2.71, "highest_filled_state_shares": {"O": 0.4, "Si": 0.01, "Hf": 0.02, "Ag": 0.56, "Be": 0.0}, "lowest_empty_state_shares": {"O": 0.44, "Si": 0.01, "Hf": 0.09, "Ag": 0.45, "Be": 0.01}, "threshold_shift_V": -0.512, "largest_force_left_eV_per_angstrom": 0.062, "dopants": {"Ag": {"effective_coordination_number": 3.42, "oxygen_bond_angstrom": 2.367, "share_of_its_oxygens_on_Si": 0.37, "share_of_its_oxygens_on_Hf": 0.68}, "Be": {"effective_coordination_number": 2.94, "oxygen_bond_angstrom": 1.555, "share_of_its_oxygens_on_Si": 0.33, "share_of_its_oxygens_on_Hf": 0.67}}, "Si_O_Si_bridges": 46, "oxygens_on_one_Si": 4, "O_O_bonds": 0}, "structure_from_the_learned_potentials": {"cell_angstrom": [10.5, 10.5, 28.0], "elements": "O O O Si O Si Si Si Si O O O Si O O Si O O Si O Si O O Si O Si O Si O Si O O O O O Si O O Si O Si O O O O O O Si O O O O O O O Si O Si Si Si Si O Si O O O O O Si O O O O Hf O Hf Hf O O O O O O O O O Hf Hf O O O Hf O Hf O O O O Hf O Hf O O O Hf O Hf Hf O O O O Hf Hf Hf O Hf Hf O Hf O O O Hf Hf Hf O O O Hf O Hf O O O O O O O O Hf O O O Ag Ag Ag Be O O Ag Be O O O Ag Ag", "tags": "1010011110010111110000110000100011111101010100100001000111101011010101002212212212222111212111222221221121112122122111121111221212211121211112221111111111111", "positions_angstrom": [[3.044, 5.624, 9.896], [8.64, 5.703, 7.354], [2.179, 9.853, 8.992], [5.654, 4.928, 6.544], [6.681, 10.021, 8.654], [5.94, 0.931, 8.9], [0.264, 5.761, 13.027], [2.619, 6.613, 11.139], [1.811, 4.923, 9.052], [6.353, 4.644, 7.991], [8.553, 8.902, 7.236], [0.73, 4.807, 14.258], [1.719, 0.686, 8.335], [7.888, 0.511, 11.932], [7.084, 6.256, 11.707], [9.141, 9.985, 11.404], [4.513, 0.926, 9.711], [10.252, 2.599, 11.448], [2.967, 1.622, 5.766], [2.766, 3.223, 5.455], [8.082, 9.222, 8.733], [2.188, 3.916, 7.824], [7.695, 7.824, 9.529], [1.248, 2.509, 10.757], [8.873, 7.211, 5.207], [7.969, 4.474, 8.201], [9.904, 9.843, 5.195], [2.728, 4.519, 6.409], [9.633, 5.054, 12.094], [0.227, 0.651, 5.736], [0.451, 7.987, 6.577], [4.494, 1.259, 5.273], [7.78, 3.139, 11.827], [9.112, 10.005, 9.747], [8.645, 4.33, 9.692], [2.773, 8.408, 9.125], [1.134, 1.603, 9.475], [6.114, 8.737, 11.49], [8.563, 2.838, 5.813], [2.689, 2.021, 11.467], [8.208, 5.837, 5.783], [6.934, 1.821, 9.818], [2.876, 1.287, 7.36], [5.435, 1.705, 11.99], [8.455, 3.114, 7.427], [5.592, 3.574, 5.679], [1.65, 5.917, 12.179], [9.53, 8.482, 6.023], [0.432, 0.506, 7.352], [6.58, 5.996, 5.736], [1.726, 0.815, 5.074], [1.859, 7.812, 10.342], [4.114, 5.325, 6.67], [0.811, 6.047, 8.363], [7.326, 1.817, 5.398], [7.379, 7.696, 11.133], [3.832, 10.062, 11.817], [4.065, 1.104, 11.277], [4.537, 8.677, 11.251], [1.43, 6.865, 7.111], [6.986, 1.78, 11.429], [1.761, 5.754, 5.96], [9.124, 3.829, 11.177], [1.185, 4.038, 10.22], [8.563, 4.352, 5.128], [3.866, 7.335, 11.906], [5.712, 1.647, 7.512], [4.296, 8.513, 9.649], [5.797, 2.002, 5.941], [8.588, 8.518, 11.874], [2.737, 7.598, 7.741], [9.898, 2.016, 5.432], [8.137, 3.069, 21.113], [9.611, 10.068, 22.497], [8.088, 9.309, 17.822], [9.613, 3.068, 22.497], [1.774, 8.318, 21.394], [6.004, 6.972, 16.977], [0.407, 4.816, 22.865], [2.887, 6.568, 21.11], [6.581, 8.064, 19.322], [5.608, 6.57, 20.916], [8.466, 1.32, 22.926], [3.214, 4.818, 22.924], [8.135, 6.571, 21.114], [4.838, 9.463, 15.064], [5.937, 3.084, 18.643], [4.703, 7.469, 15.267], [0.406, 8.319, 22.868], [1.18, 6.532, 16.906], [5.606, 10.068, 20.916], [1.411, 10.307, 18.249], [6.891, 4.909, 19.259], [5.567, 6.276, 18.87], [0.36, 3.068, 20.909], [5.655, 1.318, 22.873], [2.889, 3.068, 21.109], [8.466, 8.32, 22.926], [4.36, 3.067, 22.5], [2.432, 0.091, 16.65], [7.024, 1.32, 21.401], [3.213, 1.319, 22.923], [4.338, 2.118, 17.965], [6.317, 4.468, 13.761], [7.025, 4.819, 21.4], [9.215, 6.622, 18.336], [8.036, 7.445, 17.023], [8.557, 0.157, 16.346], [0.358, 10.067, 20.91], [1.579, 4.854, 19.281], [0.358, 6.569, 20.911], [8.467, 4.821, 22.925], [0.61, 6.595, 18.764], [7.022, 8.32, 21.403], [1.776, 4.817, 21.394], [1.865, 1.512, 19.193], [2.093, 5.518, 15.563], [4.402, 0.464, 16.318], [4.62, 9.683, 17.942], [4.358, 10.068, 22.5], [1.482, 8.398, 19.129], [10.139, 0.38, 17.632], [4.149, 5.348, 15.669], [5.351, 3.808, 15.332], [1.775, 1.319, 21.393], [9.611, 6.569, 22.497], [8.727, 6.354, 15.536], [5.655, 4.818, 22.87], [10.309, 7.201, 13.575], [4.358, 6.567, 22.5], [5.61, 3.068, 20.915], [6.349, 10.003, 18.673], [2.099, 3.794, 16.707], [5.979, 7.058, 13.944], [3.213, 8.318, 22.922], [6.605, 0.548, 16.746], [0.406, 1.319, 22.865], [6.955, 1.415, 19.283], [9.167, 1.897, 15.484], [4.534, 2.072, 15.095], [2.702, 3.32, 18.448], [2.886, 10.069, 21.11], [8.135, 10.069, 21.113], [5.654, 8.318, 22.875], [1.54, 8.874, 13.381], [10.124, 1.006, 13.824], [7.928, 3.053, 14.213], [9.282, 7.486, 14.658], [6.566, 3.64, 16.868], [4.336, 4.646, 18.731], [9.537, 4.261, 15.995], [6.496, 5.88, 13.09], [0.034, 10.318, 12.111], [8.73, 8.847, 15.359], [2.791, 7.288, 14.735], [6.764, 9.567, 13.802], [9.663, 1.988, 19.202]]}, "structure_after_r2SCAN": {"cell_angstrom": [10.5, 10.5, 28.0], "elements": "O O O Si O Si Si Si Si O O O Si O O Si O O Si O Si O O Si O Si O Si O Si O O O O O Si O O Si O Si O O O O O O Si O O O O O O O Si O Si Si Si Si O Si O O O O O Si O O O O Hf O Hf Hf O O O O O O O O O Hf Hf O O O Hf O Hf O O O O Hf O Hf O O O Hf O Hf Hf O O O O Hf Hf Hf O Hf Hf O Hf O O O Hf Hf Hf O O O Hf O Hf O O O O O O O O Hf O O O Ag Ag Ag Be O O Ag Be O O O Ag Ag", "tags": "1010011110010111110000110000100011111101010100100001000111101011010101002212212212222111212111222221221121112122122111121111221212211121211112221111111111111", "positions_angstrom": [[2.99, 5.631, 9.955], [8.64, 5.703, 7.354], [2.204, 9.857, 8.967], [5.654, 4.928, 6.544], [6.681, 10.021, 8.654], [5.935, 0.93, 8.903], [0.147, 5.831, 13.1], [2.532, 6.651, 11.168], [1.799, 4.92, 9.061], [6.353, 4.644, 7.991], [8.553, 8.902, 7.236], [0.666, 4.93, 14.346], [1.719, 0.686, 8.335], [7.874, 0.524, 11.915], [7.035, 6.294, 11.74], [9.118, 9.995, 11.4], [4.506, 0.921, 9.708], [10.225, 2.604, 11.449], [2.967, 1.622, 5.766], [2.766, 3.223, 5.455], [8.082, 9.222, 8.733], [2.188, 3.916, 7.824], [7.675, 7.829, 9.531], [1.224, 2.504, 10.762], [8.873, 7.211, 5.207], [7.969, 4.474, 8.201], [9.904, 9.843, 5.195], [2.728, 4.519, 6.409], [9.578, 5.046, 12.15], [0.227, 0.651, 5.736], [0.451, 7.987, 6.577], [4.494, 1.259, 5.273], [7.745, 3.151, 11.836], [9.114, 10.005, 9.742], [8.632, 4.339, 9.7], [2.772, 8.407, 9.124], [1.128, 1.594, 9.48], [6.08, 8.754, 11.498], [8.563, 2.838, 5.813], [2.674, 2.024, 11.463], [8.208, 5.837, 5.783], [6.92, 1.835, 9.813], [2.876, 1.287, 7.36], [5.422, 1.704, 11.985], [8.455, 3.114, 7.427], [5.592, 3.574, 5.679], [1.503, 6.046, 12.208], [9.53, 8.482, 6.023], [0.432, 0.506, 7.352], [6.58, 5.996, 5.736], [1.726, 0.815, 5.074], [1.822, 7.838, 10.318], [4.114, 5.325, 6.67], [0.811, 6.047, 8.363], [7.326, 1.817, 5.398], [7.345, 7.721, 11.137], [3.815, 10.071, 11.818], [4.052, 1.104, 11.273], [4.502, 8.677, 11.268], [1.43, 6.865, 7.111], [6.968, 1.791, 11.423], [1.761, 5.754, 5.96], [9.095, 3.839, 11.198], [1.16, 4.027, 10.214], [8.563, 4.352, 5.128], [3.798, 7.353, 11.925], [5.712, 1.647, 7.512], [4.285, 8.495, 9.665], [5.797, 2.002, 5.941], [8.561, 8.535, 11.864], [2.737, 7.598, 7.741], [9.898, 2.016, 5.432], [8.031, 3.437, 21.228], [9.505, 10.436, 22.612], [8.057, 9.564, 17.957], [9.506, 3.436, 22.612], [1.667, 8.686, 21.509], [5.846, 7.253, 17.088], [0.3, 5.184, 22.98], [2.78, 6.936, 21.224], [6.486, 8.396, 19.415], [5.501, 6.938, 21.031], [8.359, 1.688, 23.041], [3.108, 5.186, 23.039], [8.029, 6.94, 21.228], [4.792, 9.6, 15.247], [5.839, 3.454, 18.749], [4.626, 7.601, 15.305], [0.3, 8.687, 22.983], [1.16, 6.817, 17.011], [5.5, 10.437, 21.031], [1.395, 10.621, 18.346], [6.75, 5.303, 19.356], [5.391, 6.641, 19.006], [0.254, 3.436, 21.024], [5.548, 1.686, 22.988], [2.782, 3.437, 21.224], [8.36, 8.689, 23.041], [4.254, 3.435, 22.614], [2.389, 0.351, 16.725], [6.918, 1.688, 21.516], [3.107, 1.687, 23.038], [4.258, 2.502, 18.014], [6.278, 4.592, 13.827], [6.919, 5.188, 21.514], [9.172, 6.929, 18.478], [7.913, 7.681, 17.214], [8.531, 0.319, 16.424], [0.251, 10.435, 21.025], [1.501, 5.204, 19.401], [0.252, 6.937, 21.026], [8.361, 5.189, 23.04], [0.562, 6.934, 18.867], [6.916, 8.688, 21.518], [1.67, 5.185, 21.509], [1.778, 1.841, 19.304], [1.981, 5.72, 15.66], [4.364, 0.674, 16.41], [4.536, 10.108, 18.164], [4.251, 10.436, 22.615], [1.443, 8.734, 19.244], [10.118, 0.619, 17.692], [4.044, 5.507, 15.724], [5.316, 3.999, 15.43], [1.668, 1.687, 21.508], [9.505, 6.937, 22.612], [8.578, 6.513, 15.758], [5.549, 5.186, 22.985], [10.095, 7.226, 13.677], [4.252, 6.935, 22.615], [5.504, 3.436, 21.03], [6.318, 10.352, 18.785], [1.928, 4.051, 16.847], [5.904, 7.182, 13.972], [3.107, 8.686, 23.037], [6.578, 0.764, 16.84], [0.3, 1.688, 22.98], [6.87, 1.784, 19.389], [9.115, 1.982, 15.434], [4.537, 2.26, 15.168], [2.604, 3.641, 18.574], [2.779, 10.437, 21.225], [8.028, 10.438, 21.228], [5.548, 8.686, 22.99], [1.374, 8.931, 13.53], [10.077, 1.036, 13.813], [7.85, 3.159, 14.243], [9.137, 7.576, 14.814], [6.534, 3.921, 16.974], [4.216, 4.985, 18.845], [9.354, 4.428, 16.097], [6.437, 5.987, 13.134], [0.008, 10.322, 12.12], [8.627, 8.989, 15.47], [2.703, 7.46, 14.764], [6.706, 9.603, 13.859], [9.545, 2.18, 19.361]]}, "run_times": ["melt and quench of 2 cells with the learned potential PET-MAD, 64 runs (157 atoms): 2,013 to 5,368 s each on 4 vCPUs (AMD EPYC, Intel Xeon).", "r²SCAN relaxation, 124 runs (157 atoms): 107 to 749 s each on 16 vCPUs (AMD EPYC, Intel Xeon).", "HSE06 single point, 4 runs (157 atoms): 592 to 692 s each on 16 vCPUs (AMD EPYC)."]}